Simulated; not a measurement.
{"formula": "Na6O(SO4)2", "space_group": "Fm-3m", "property": "band gap", "method": {"name": "HSE06, without phonons or spin–orbit coupling, but for the values that name the coupling", "program": "dft"}, "structure": {"cell": {"a": 9.627}, "sites": [["Na", "24e", 0.2367, 0, 0], ["S", "8c", 0.25, 0.25, 0.25], ["O", "4a", 0, 0, 0], ["O", "32f", 0.3389, 0.3389, 0.3389]], "relaxed_in": "r²SCAN", "starting_structure": "a calculated one from the Materials Project"}, "values": {"band_gap_eV": 4.7, "gap_type": "indirect, but nearly direct", "valence_top_at": "X", "conduction_bottom_at": "Γ", "least_direct_gap_eV": 4.72, "least_direct_gap_at": "Γ", "band_gap_with_spin_orbit_eV": 4.69}, "ground_state": {"method": "r²SCAN", "program": "dft", "energy_above_hull_meV_per_atom": 0, "band_gap_eV": 3.66, "magnetic_order": "none"}, "notes_on_the_results": {"notes": ["The gap with spin–orbit coupling is HSE06's, less the 0.01 eV that the coupling takes from the gap in r²SCAN on this structure."], "on_the_method": {"known_error": "In our tests on crystals other than halides to which it gave 4 to 6 eV, HSE06 missed 14 measured band gaps by 0.4 eV on average, nearly always too narrow, and 28 edges of absorption by as much, either way."}}, "run_times": {"this_property": ["HSE06 single point with band energies (17 atoms, 3×3×3 k-mesh, bands at 3 k-points): 12 s on 16 vCPUs (AMD EPYC).", "r²SCAN+SOC single point with band energies (17 atoms, 4×4×4 k-mesh, with a search for the band edges over many further k-points): 9 s on 16 vCPUs (AMD EPYC).", "Together these used 5.6 vCPU-minutes.", "Of these, the runs added for a study of the band edges with spin–orbit coupling (methods run: r²SCAN+SOC) used 2.4 vCPU-minutes.", "A calculation may also rest on runs that weren't added for it."]}}